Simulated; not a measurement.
{"formula": "Tl4MnPu3O12", "space_group": "Im-3m", "property": "relaxed structure and formation energy", "method": {"name": "r²SCAN", "program": "dft", "known_error": "On compounds of Pa to Cm in our tests, with or without rVV10, it missed over 50 measured formation enthalpies by 0.07 to 0.08 eV per atom and 147 volumes by 2.2% on average."}, "notes": ["A learned potential took the relaxation's first steps, and DFT finished it. No distortion of lower symmetry was looked for, except any that an order of spins or orbitals brings, so the crystal may be unstable against one.", "The values with spin–orbit coupling rest on a further run, with no atom moved and the spins started along c. All the others leave it out. With Pa to Cm we haven't tested the coupling's effect on the formation energy against measurement, and it can differ much between functionals and between programs.", "The hull is built from a list of measured and predicted phases of these elements, in the same method. Most of those were relaxed by a learned potential and then loosely by DFT, which in a few left the potential's cell as it was.", "In our tests the cohesive energies of 22 transition metals missed by 0.4 eV per atom on average, and a compound carries its elements' errors in proportion.", "In our tests the cohesive energies of Th to Cm missed by up to 1 eV per atom.", "Without spin–orbit coupling, which lowers free atoms of Tl, Pb, Bi and Po, the cohesive energy is too high.", "The density takes Pu's mass number as 244.", "A label such as O1 counts that element's sites, in the structure's order.", "Our list of phases has no other structure of this formula, so none was compared.", "A partly filled 5f shell has several states in r²SCAN, and a calculation can end in one that is up to 0.1 eV per atom above the lowest, with another gap and another ranking of the magnetic orders.", "The moments on plutonium are the spins alone, without the orbital moment, which opposes the spin and is usually as large or larger. The real moments on plutonium, and their order, may be quite different, or they may vanish.", "Plutonium has no stable isotope, so this crystal is radioactive.", "Its two gaps alone don't show whether spin–orbit coupling has inverted the bands.", "With spin–orbit coupling a gap in r²SCAN is usually too narrow, unless the bands are inverted, so it needn't be nearer the real one than the gap without.", "r²SCAN can choose the wrong magnetic order, or give one to a crystal that really has none."], "values": {"formation_energy_eV_per_atom": -2.043, "energy_above_hull_meV_per_atom": 175, "cohesive_energy_eV_per_atom": 4.81, "band_gap_eV": 0.38, "density_g_per_cm3": 9.8, "volume_Å3_per_atom": 15.22, "magnetic_order": "ferromagnetic", "kind_of_order_is_decided_in_this_method": true, "net_moment_μB_per_formula_unit": 11.0, "formation_energy_with_spin_orbit_eV_per_atom": -2.073, "band_gap_with_spin_orbit_eV": 0.17, "dimensions_of_bonding": 3, "is_polar": false, "nearest_neighbours_Å": {"Pu–O": 1.97, "Mn–O": 2.26, "Tl–O": 3.0}, "neighbours": {"Tl": "12 O at 3.00 Å [TlO₁₂ cuboctahedron]", "Mn": "6 O at 2.26 Å [MnO₆ octahedron]", "Pu": "6 O (2 at 1.97 and 4 at 2.12 Å) [PuO₆ octahedron]", "O1": "2 Pu at 2.12 Å (180° apart) and 4 Tl at 3.00 Å", "O2": "1 Pu at 1.97 Å, 1 Mn at 2.26 Å and 4 Tl at 3.00 Å"}, "shortest_distances_of_other_pairs_Å": {"Tl–Mn": 3.67, "Tl–Pu": 3.67}, "lowest_mixture_of_other_formulas": [{"formula": "PuO2", "space_group": "Fm-3m", "share_of_atoms": 0.45, "formation_energy_eV_per_atom": -3.581, "structure_is_from": "the Materials Project"}, {"formula": "Tl4O3", "space_group": "P2_1/m", "share_of_atoms": 0.204, "formation_energy_eV_per_atom": -0.727, "structure_is_from": "the Materials Project"}, {"formula": "Tl2O3", "space_group": "Ia-3", "share_of_atoms": 0.188, "formation_energy_eV_per_atom": -0.783, "structure_is_from": "the Materials Project"}, {"formula": "TlMn6O12", "space_group": "I4/m", "share_of_atoms": 0.158, "formation_energy_eV_per_atom": -1.968, "structure_is_by_analogy": true}], "energy_above_that_mixture_meV_per_atom": 175}, "structure": {"cell": {"a": 8.475}, "sites": [["Tl", "8c", 0.25, 0.25, 0.25], ["Mn", "2a", 0, 0, 0], ["Pu", "6b", 0, 0.5, 0.5], ["O", "12d", 0.25, 0, 0.5], ["O", "12e", 0.267, 0, 0]], "relaxed_in": "r²SCAN", "before_relaxation": {"source": "a calculated one from the Alexandria database", "space_group": "Im-3m", "cell": {"a": 8.576}, "sites": [["Tl", "8c", 0.25, 0.25, 0.25], ["Mn", "2a", 0, 0, 0], ["Pu", "6b", 0, 0.5, 0.5], ["O", "12d", 0.25, 0, 0.5], ["O", "12e", 0.2694, 0, 0]]}}, "notes_on_the_results": {"notes": ["Through its 12 O, Tl shares faces with 6 Tl, 2 Mn and 6 Pu, and corners with 12 Tl. Through its 6 O, Mn shares faces with 8 Tl, and corners with 6 Pu. Through its 6 O, Pu shares faces with 8 Tl, and corners with 2 Mn and 4 Pu (Pu–O–Pu 180°).", "The formation energy is relative to hcp Tl, antiferromagnetic δ-Mn (lower in r²SCAN than its usual form), distorted δ-Pu (not its usual form, antiferromagnetic in r²SCAN, unlike the real metal) and O₂ molecules.", "Whether the band gap is direct is left open, since the calculated cell is nearly 4 copies of a smaller one, whose bands it folds together. r²SCAN puts the filled 5f levels of plutonium too high and the empty ones too low, so the real gap may be much wider than r²SCAN's, as it was by 1.5 to 2 eV in our tests of three dioxides."]}, "run_times": {"relaxation_and_ground_state": ["The learned potential PET-OMat, first guess at the structure, which DFT may not use (20 atoms): 12 s on 4 vCPUs (AMD EPYC).", "r²SCAN single point, 4 runs (20 atoms, spin-polarised): from 37 s (3×3×3 k-mesh) to 57 s (4×4×4 k-mesh, light settings) on 4 vCPUs (Intel Xeon), summing to 3.1 min.", "r²SCAN single point, 16 runs (spin-polarised): from 20 s (20 atoms, 6×6×6 k-mesh) to 6.0 min (80 atoms, 64 k-points) on 16 vCPUs (Intel Xeon), summing to 34 min.", "r²SCAN relaxation, 6 runs (spin-polarised): from 47 s (20 atoms, 4×4×4 k-mesh, 6 steps) to 16 min (80 atoms, 16 k-points, 8 steps) on 16 vCPUs (Intel Xeon), summing to 49 min.", "r²SCAN single point with band energies, 3 runs (20 atoms, spin-polarised): from 19 s (4×4×4 k-mesh, bands at 12 k-points) to 46 s (256 k-points, bands at 29 k-points) on 16 vCPUs (Intel Xeon), summing to 1.8 min.", "r²SCAN+SOC single point with band energies, 2 runs (20 atoms, 4×4×4 k-mesh): 2.5 min (bands at 12 k-points) and 9.6 min (with a search for the band edges over many further k-points) on 16 vCPUs (Intel Xeon).", "Together these used 26 vCPU-hours."]}}